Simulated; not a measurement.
{"formula": "Bi25O38", "space_group": "P1", "property": "relaxed structure and formation energy", "method": {"name": "r²SCAN", "program": "dft", "known_error": "On oxides and halides in our tests, it missed measured formation enthalpies by 0.07 eV per atom and volumes by 1% on average. Its competing phases and elements may have used any of our builds. Put on one zero, their energies agreed within 0.13 meV per atom in nine of ten, but about one magnetic run in fifty ended in another state."}, "notes": ["The values with spin–orbit coupling rest on a further run, with no atom moved and the spins started along c. All the others leave it out. In our tests on four compounds of Pb, formation energies lay 0.12 eV per atom below measured enthalpies on average without the coupling, and 0.03 below with it.", "The hull is built from a list of measured and predicted phases of these elements, in the same method. Most of those were relaxed by a learned potential and then loosely by DFT, which in a few left the potential's cell as it was.", "Without spin–orbit coupling, which lowers free atoms of Tl, Pb, Bi and Po, the cohesive energy is too high.", "A label such as Bi1 counts that element's sites, in the structure's order.", "The formation energy is relative to rhombohedral Bi and O₂ molecules.", "Our list of phases has no other structure of this formula, so none was compared.", "The relaxed crystal is itself among the listed phases, one from the Materials Project.", "r²SCAN can choose the wrong magnetic order, or give one to a crystal that really has none."], "caution": "Some of these results are doubtful; see the notes after them.", "structure": {"cell": {"a": 8.902, "b": 9.011, "c": 14.571, "alpha": 90.74, "beta": 90.1, "gamma": 109.8}, "sites": [["Bi", "1a", 0, 0, 0], ["Bi", "1a", 0.0061, 0.3304, 0.1839], ["Bi", "1a", 0.0591, 0.9629, 0.2664], ["Bi", "1a", 0.0736, 0.6323, 0.568], ["Bi", "1a", 0.1363, 0.1892, 0.67], ["Bi", "1a", 0.1757, 0.547, 0.8138], ["Bi", "1a", 0.2398, 0.7655, 0.0917], ["Bi", "1a", 0.2858, 0.6655, 0.3359], ["Bi", "1a", 0.3276, 0.051, 0.4777], ["Bi", "1a", 0.3306, 0.3842, 0.0107], ["Bi", "1a", 0.3471, 0.0391, 0.8435], ["Bi", "1a", 0.4051, 0.3031, 0.2663], ["Bi", "1a", 0.4878, 0.8325, 0.6549], ["Bi", "1a", 0.5143, 0.5112, 0.4992], ["Bi", "1a", 0.5447, 0.4557, 0.7516], ["Bi", "1a", 0.5759, 0.7869, 0.9202], ["Bi", "1a", 0.5853, 0.1444, 0.0716], ["Bi", "1a", 0.6352, 0.6966, 0.1583], ["Bi", "1a", 0.6456, 0.0324, 0.3164], ["Bi", "1a", 0.7399, 0.2453, 0.5909], ["Bi", "1a", 0.8064, 0.1997, 0.8385], ["Bi", "1a", 0.8376, 0.5518, 0.3335], ["Bi", "1a", 0.8511, 0.5382, 0.993], ["Bi", "1a", 0.8577, 0.9008, 0.5008], ["Bi", "1a", 0.91, 0.7902, 0.7655], ["O", "1a", 0.0134, 0.8365, 0.5868], ["O", "1a", 0.0238, 0.8535, 0.1022], ["O", "1a", 0.0296, 0.3423, 0.7243], ["O", "1a", 0.0615, 0.0253, 0.7761], ["O", "1a", 0.0683, 0.6394, 0.4125], ["O", "1a", 0.0808, 0.0175, 0.4158], ["O", "1a", 0.0861, 0.5551, 0.0357], ["O", "1a", 0.1232, 0.706, 0.7292], ["O", "1a", 0.1472, 0.6999, 0.2279], ["O", "1a", 0.1484, 0.2354, 0.1075], ["O", "1a", 0.2098, 0.4122, 0.2855], ["O", "1a", 0.26, 0.0832, 0.9689], ["O", "1a", 0.3131, 0.7541, 0.5444], ["O", "1a", 0.338, 0.2766, 0.7883], ["O", "1a", 0.3411, 0.7904, 0.9041], ["O", "1a", 0.3798, 0.9574, 0.3559], ["O", "1a", 0.382, 0.5825, 0.7183], ["O", "1a", 0.3986, 0.6015, 0.0966], ["O", "1a", 0.4517, 0.2781, 0.413], ["O", "1a", 0.5119, 0.3484, 0.0886], ["O", "1a", 0.5258, 0.3595, 0.603], ["O", "1a", 0.5327, 0.8428, 0.2269], ["O", "1a", 0.5525, 0.5476, 0.9077], ["O", "1a", 0.5705, 0.5284, 0.2854], ["O", "1a", 0.5758, 0.0382, 0.5413], ["O", "1a", 0.5781, 0.1512, 0.9104], ["O", "1a", 0.6264, 0.206, 0.2311], ["O", "1a", 0.6399, 0.7296, 0.5943], ["O", "1a", 0.6611, 0.2072, 0.7265], ["O", "1a", 0.6992, 0.8901, 0.8006], ["O", "1a", 0.7029, 0.8932, 0.0439], ["O", "1a", 0.7575, 0.5686, 0.4668], ["O", "1a", 0.8179, 0.2875, 0.0458], ["O", "1a", 0.8465, 0.7797, 0.2976], ["O", "1a", 0.8778, 0.4558, 0.8616], ["O", "1a", 0.899, 0.0941, 0.2399], ["O", "1a", 0.8967, 0.0908, 0.5996], ["O", "1a", 0.9534, 0.7849, 0.9105]], "relaxed_in": "r²SCAN", "before_relaxation": {"source": "a calculated one from the Materials Project", "space_group": "P1", "cell": {"a": 8.86, "b": 8.96, "c": 14.505, "alpha": 90.64, "beta": 90.09, "gamma": 109.72}, "sites": [["Bi", "1a", 0, 0, 0], ["Bi", "1a", 0.0051, 0.3289, 0.1796], ["Bi", "1a", 0.0635, 0.9578, 0.2624], ["Bi", "1a", 0.0762, 0.6254, 0.568], ["Bi", "1a", 0.1404, 0.1843, 0.6683], ["Bi", "1a", 0.1759, 0.5396, 0.8156], ["Bi", "1a", 0.2437, 0.7615, 0.0894], ["Bi", "1a", 0.2924, 0.6645, 0.3347], ["Bi", "1a", 0.3294, 0.0451, 0.4776], ["Bi", "1a", 0.3339, 0.3778, 0.0082], ["Bi", "1a", 0.3476, 0.033, 0.8421], ["Bi", "1a", 0.4071, 0.2969, 0.2631], ["Bi", "1a", 0.4915, 0.8287, 0.6558], ["Bi", "1a", 0.5152, 0.507, 0.4969], ["Bi", "1a", 0.551, 0.4493, 0.7497], ["Bi", "1a", 0.5777, 0.7796, 0.9197], ["Bi", "1a", 0.5878, 0.1356, 0.0714], ["Bi", "1a", 0.6407, 0.6917, 0.1584], ["Bi", "1a", 0.6528, 0.0294, 0.3161], ["Bi", "1a", 0.7427, 0.2415, 0.5889], ["Bi", "1a", 0.8094, 0.1928, 0.8376], ["Bi", "1a", 0.8423, 0.5463, 0.3321], ["Bi", "1a", 0.8507, 0.5358, 0.9912], ["Bi", "1a", 0.8581, 0.8932, 0.4995], ["Bi", "1a", 0.9125, 0.7834, 0.7633], ["O", "1a", 0.0168, 0.8333, 0.589], ["O", "1a", 0.021, 0.8482, 0.1028], ["O", "1a", 0.0309, 0.3393, 0.722], ["O", "1a", 0.0658, 0.0208, 0.7775], ["O", "1a", 0.0716, 0.6351, 0.4129], ["O", "1a", 0.0823, 0.0114, 0.4152], ["O", "1a", 0.0875, 0.5465, 0.0361], ["O", "1a", 0.1281, 0.7045, 0.7299], ["O", "1a", 0.1465, 0.6995, 0.2282], ["O", "1a", 0.1484, 0.2268, 0.1053], ["O", "1a", 0.2139, 0.4104, 0.2813], ["O", "1a", 0.2635, 0.0806, 0.9696], ["O", "1a", 0.318, 0.7477, 0.5426], ["O", "1a", 0.3392, 0.2719, 0.7884], ["O", "1a", 0.3392, 0.7833, 0.9077], ["O", "1a", 0.3817, 0.9533, 0.3533], ["O", "1a", 0.3865, 0.5803, 0.7202], ["O", "1a", 0.4025, 0.6003, 0.0932], ["O", "1a", 0.4557, 0.2746, 0.4121], ["O", "1a", 0.515, 0.345, 0.0906], ["O", "1a", 0.5225, 0.3506, 0.6019], ["O", "1a", 0.5329, 0.8382, 0.226], ["O", "1a", 0.5631, 0.538, 0.9088], ["O", "1a", 0.574, 0.5257, 0.2845], ["O", "1a", 0.5799, 0.0309, 0.5379], ["O", "1a", 0.5806, 0.1455, 0.9107], ["O", "1a", 0.6334, 0.2069, 0.2306], ["O", "1a", 0.6453, 0.722, 0.5962], ["O", "1a", 0.6593, 0.203, 0.7259], ["O", "1a", 0.7009, 0.8905, 0.7991], ["O", "1a", 0.7048, 0.8956, 0.0421], ["O", "1a", 0.7625, 0.5653, 0.4674], ["O", "1a", 0.8232, 0.2788, 0.0434], ["O", "1a", 0.8463, 0.7757, 0.2954], ["O", "1a", 0.8819, 0.4539, 0.8584], ["O", "1a", 0.8972, 0.088, 0.236], ["O", "1a", 0.8982, 0.0863, 0.5996], ["O", "1a", 0.9525, 0.7785, 0.9112]]}}, "values": {"formation_energy_eV_per_atom": -1.247, "energy_above_hull_meV_per_atom": 29, "cohesive_energy_eV_per_atom": 3.87, "band_gap_eV": 0.8, "density_g_per_cm3": 8.81, "volume_Å3_per_atom": 17.45, "magnetic_order": "ferromagnetic", "kind_of_order_is_decided_in_this_method": false, "net_moment_μB_per_formula_unit": 1.0, "formation_energy_with_spin_orbit_eV_per_atom": -1.081, "band_gap_with_spin_orbit_eV": 0.78, "dimensions_of_bonding": 3, "is_polar": true, "nearest_neighbours_Å": {"Bi–O": 2.06}, "neighbours": {"Bi1, Bi6, Bi10 and Bi21": "5 O (3 at 2.06 to 2.26 and 2 at 2.53 to 2.67 Å) [more O from 3.08 Å]", "Bi2": "5 O (3 at 2.07 to 2.25, 1 at 2.56 and 1 at 2.90 Å) [2 more O at 3.19 to 3.26 Å]", "Bi3": "5 O (3 at 2.10 to 2.22 and 2 at 2.55 to 2.79 Å) [1 more O at 3.15 Å]", "Bi4, Bi5, Bi14, Bi19, Bi20 and Bi22": "4 O at 2.06 to 2.46 Å [BiO₄, all to one side, with angles of 74 to 167°]", "Bi7, Bi9, Bi13, Bi15, Bi17, Bi24 and Bi25": "5 O (4 at 2.07 to 2.46 and 1 at 2.75 to 2.87 Å) [more O from 3.13 Å]", "Bi8, Bi11 and Bi12": "5 O at 2.07 to 2.76 Å [1 more O at 3.12 to 3.20 Å]", "Bi16": "4 O (1 at 2.10, 2 at 2.11 and 1 at 2.16 Å) [BiO₄ tetrahedron, angles 104 to 117°]", "Bi18": "5 O (4 at 2.09 to 2.37 and 1 at 2.69 Å) [1 more O at 3.11 Å]", "Bi23": "5 O (4 at 2.09 to 2.43 and 1 at 2.96 Å) [1 more O at 3.14 Å]", "O1, O3, O4, O10, O12, O22, O34 and O35": "3 Bi (2 at 2.07 to 2.26 and 1 at 2.59 to 2.76 Å, the nearest two 118 to 128° apart)", "O2, O25, O27 and O28": "3 Bi (1 at 2.06 to 2.08 and 2 at 2.32 to 2.55 Å)", "O5, O17, O18, O19, O26 and O37": "3 Bi at 2.16 to 2.37 Å", "O6, O11, O16, O21 and O38": "3 Bi at 2.08 to 2.49 Å", "O7, O13 and O32": "3 Bi (2 at 2.07 to 2.17 and 1 at 2.82 to 2.90 Å, the nearest two 120 to 123° apart)", "O8, O14 and O24": "3 Bi (1 at 2.07 to 2.08 and 2 at 2.32 to 2.43 Å)", "O9, O20 and O29": "3 Bi (2 at 2.09 to 2.16 and 1 at 2.75 to 2.79 Å, the nearest two 123 to 124° apart)", "O15 and O23": "4 Bi (1 at 2.10 to 2.11, 2 at 2.40 to 2.54 and 1 at 2.87 to 2.96 Å)", "O30": "4 Bi (1 at 2.11 and 3 at 2.39 to 2.76 Å)", "O31": "4 Bi at 2.16 to 2.82 Å", "O33": "3 Bi (1 at 2.07, 1 at 2.32 and 1 at 2.56 Å)", "O36": "3 Bi (1 at 2.17, 1 at 2.19 and 1 at 2.41 Å)"}, "shortest_distances_of_other_pairs_Å": {"Bi–Bi": 3.53}, "lowest_mixture_of_other_formulas": [{"formula": "Bi2O3", "space_group": "P2_1/c", "share_of_atoms": 0.913, "formation_energy_eV_per_atom": -1.284, "structure_is_from": "the Materials Project"}, {"formula": "Bi4O7", "space_group": "P-1", "share_of_atoms": 0.087, "formation_energy_eV_per_atom": -1.197, "structure_is_from": "the Materials Project"}], "energy_above_that_mixture_meV_per_atom": 29}, "notes_on_the_results": {"notes": ["DFT reaches this structure both by itself and after a learned potential has taken the relaxation's first steps. No distortion of lower symmetry was looked for, except any that an order of spins or orbitals brings, so the crystal may be unstable against one.", "Through its 4 to 5 O, each Bi shares an edge with 0 to 1 Bi, and corners with 6 to 12 Bi (Bi–O–Bi 100 to 128°).", "The magnetic order is undecided, since the lowest states are too close to rank with confidence.", "Whether the band gap is direct is left open, since the calculated cell is nearly 2 copies of a smaller one, whose bands it folds together.", "Where a spin is spread over several atoms, as here, the gap in r²SCAN was typically about half of HSE06's in our tests."]}, "run_times": {"relaxation_and_ground_state": ["The learned potential PET-MAD, first guess at the structure, which DFT may not use (63 atoms): 36 s on 4 vCPUs (AMD EPYC).", "r²SCAN single point, 16 runs (spin-polarised): from 38 s (63 atoms, 12 k-points) to 4.7 min (126 atoms, 9 k-points, light settings) on 16 vCPUs, summing to 23 min.", "r²SCAN single point, 11 runs (63 atoms, light settings): from 90 s (12 k-points) to 8.8 min (12 k-points, spin-polarised) on 4 vCPUs, summing to 33 min.", "r²SCAN single point, 16 runs (spin-polarised): from 4 s (126 atoms, 6 k-points, light settings) to 15 s (126 atoms, 24 k-points) on one H100 GPU, summing to 1.7 min.", "r²SCAN relaxation, 2 runs (63 atoms, spin-polarised): 7 s (12 k-points, 6 steps) and 19 s (48 k-points, 9 steps) on one H100 GPU.", "r²SCAN single point with band energies (63 atoms, 48 k-points, bands at 88 k-points, spin-polarised): 15 s on one H100 GPU.", "r²SCAN single point with band energies (63 atoms, 48 k-points, bands at 44 k-points, spin-polarised): 4.8 min on 16 vCPUs (AMD EPYC).", "r²SCAN single point with band energies (63 atoms, 12 k-points, bands at 17 k-points, spin-polarised): 6 s on one H100 GPU.", "r²SCAN+SOC single point with band energies (63 atoms, 12 k-points, bands at 17 k-points): 75 s on one H100 GPU.", "Together these used 9.8 vCPU-hours and 3.8 min of an H100."]}}